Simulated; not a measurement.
{"formula": "LaRhP", "space_group": "I4_1md", "property": "surface energy and work function", "of": {"face": "(0 0 1)", "terminations": ["half a plane of La, with P at 1.15 Å beneath it as cut", "half a plane of La, with Rh at 1.25 Å beneath it as cut"]}, "method": {"name": "r²SCAN on a slab", "program": "dft", "known_error": "In our r²SCAN tests, work functions were 0.2 eV too low on average and up to 0.7 (37 faces of 16 crystals), and five elements' mean surface energies within 21% of measurement; compounds' are untested."}, "notes": ["The surface stress is rough: in our test on one face of a metal, it went from 0.8 to 1.9 N/m with the mesh and the thickness.", "The cut leaves half of one plane on each side, and a face that ends in a whole plane can have very different values.", "The cut breaks 17.5 La–P (3.15 to 3.20 Å), 17.5 La–Rh (3.12 to 3.19 Å) and 5.8 Rh–P (2.40 Å) bonds per nm², for the two new faces together.", "The slab's two sides differ, so its energy and stress are their means, and any pair of numbers is in the order of the terminations.", "The slab is bare and stoichiometric. A learned potential (PET-OMat) chose its cut and starting positions, from which r²SCAN relaxed it, with its middle held. A reconstruction may have been missed, and no other thickness was tried."], "structure": {"cell": {"a": 4.145, "c": 14.354}, "sites": [["La", "4a", 0, 0, 0], ["Rh", "4a", 0, 0, 0.4126], ["P", "4a", 0, 0, 0.5798]], "relaxed_in": "r²SCAN", "starting_structure": "a calculated one from the Materials Project", "slab": {"atoms": 24, "thickness_A": 14.4, "surface_cell": {"a": 4.15, "b": 8.29, "gamma": 90.0}}}, "values": {"mean_surface_energy_J_per_m2": 1.53, "work_function_eV": [2.22, 2.36], "mean_tensile_surface_stress_averaged_over_directions_N_per_m": -0.1, "outer_atoms_move_out_from_slab_middle_A": [{"La": -0.41}, {"La": -0.39}]}, "ground_state": {"method": "r²SCAN", "program": "dft", "energy_above_hull_meV_per_atom": 0, "magnetic_order": "none"}, "notes_on_the_results": {"notes": ["Another cut of this face gives 1.47 J/m², as the mean of its two sides."]}, "run_times": {"this_property": ["The learned potential PET-OMat, first guess at the structure, which DFT may not use (6 atoms): 8 s on 4 vCPUs (AMD EPYC).", "The learned potential PET-OMat, screening and relaxations of candidate slabs, 3 runs (at most 112 atoms): from 27 s (1 face) to 2.7 min (12 faces) on 16 vCPUs, summing to 3.7 min.", "r²SCAN relaxation in a fixed cell, 4 runs (cell with vacuum): from 19 s (12 atoms, 81 k-points, 5 steps) to 96 s (24 atoms, 45 k-points, 6 steps) on 16 vCPUs (AMD EPYC), summing to 3.9 min.", "r²SCAN single point, 5 runs: from 22 s (12 atoms, 196 k-points, cell with vacuum) to 1.7 min (24 atoms, 98 k-points, cell with vacuum) on 16 vCPUs (AMD EPYC), summing to 5.1 min.", "r²SCAN single point, 3 runs (6 atoms): from 79 s (1,960 k-points) to 2.4 min (1,680 k-points) on 4 vCPUs (AMD EPYC), summing to 5.7 min.", "Together these used 3.8 vCPU-hours.", "These runs were for 4 cuts of its faces together."]}}